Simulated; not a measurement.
{"formula": "Au7Ga", "space_group": "Fm-3m", "property": "optical response and colour of a metal", "method": {"name": "r²SCAN", "program": "dft", "known_error": "In our tests on 21 metals, its reflectance near 633 nm missed the measured one by 4 percentage points in the median, but by 19 to 28 in copper, TiN and AuAl₂, and in an earlier test by 38 in VN."}, "notes": ["The spectrum is that of independent particles, without local fields or spin–orbit coupling. The free electrons' damping isn't calculated, but taken as 0.1 eV. The transitions between bands are smeared by 0.1 eV, and their lifetimes, which would smooth peaks and dips, are left out.", "A reflectance is a flat surface's at normal incidence, and the colour is that of its mirror reflection in daylight. They and ε are means over polarisations. The film is free-standing and has that mean ε, and the sunlight is AM1.5G. The sphere is far smaller than the wavelength, and a value for a range is a mean over photon energy.", "r²SCAN puts the filled d bands of Au too high, so any transitions from them begin too low, in a true metal by some tenths of an eV.", "The lowest plasmon is taken as the first energy at which ε₁ rises through zero with an ε₂ under 2, or under 5 if that zero is sharp."], "values": {"unscreened_plasma_energy_of_free_electrons_eV": 6.74, "lowest_plasmon_eV": null, "interband_onset_eV": null, "reflectance_percent": {"450 nm": 52, "550 nm": 63, "633 nm": 72, "650 nm": 73}, "permittivity_at_633_nm": {"ε1": -12, "ε2": 11}, "interband_ε2": {"0.5 eV": 109, "0.75 eV": 64, "1 eV": 25, "1.25 eV": 14, "1.5 eV": 12, "2 eV": 10, "3 eV": 8.5, "5 eV": 5.2}, "plasmonic_quality_−ε1/ε2_at_633_nm": 1.1, "colour_CIELAB": {"L*": 84, "a*": 3, "b*": 11, "C*": 12}, "sunlight_absorbed_by_an_opaque_piece_percent": 25, "daylight_through_a_10_nm_film_percent": 37, "absorption_of_a_small_sphere_in_water_um2_per_um3": {"400 to 700 nm": 25, "700 to 1350 nm": 2.7}, "mean_interband_ε2_from_800_to_2500_nm": 38}, "structure": {"cell": {"a": 8.22}, "sites": [["Au", "4a", 0, 0, 0], ["Au", "24d", 0, 0.25, 0.25], ["Ga", "4b", 0.5, 0.5, 0.5]], "relaxed_in": "r²SCAN", "starting_structure": "a calculated one from the Alexandria database"}, "ground_state": {"method": "r²SCAN", "program": "dft", "energy_above_hull_meV_per_atom": 40, "magnetic_order": "none"}, "notes_on_the_results": {"notes": ["The mean ε₁ first rises through zero at 5.19 eV, but with an ε₂ of 5.2 that is too damped to count as a plasmon. The mean ε has no plasmon up to 23 eV.", "The mean ε₂ of the transitions between bands is already over 1 at 0.3 eV, the lowest energy that is looked at, so no onset is given.", "The absorption of a small sphere of it in water has no strong, clear peak between 0.5 and 5 eV, but rises to 73 μm² per μm³ by 5 eV. The sphere's plasmon needs ε₁ near −3.5 and a small ε₂."]}, "run_times": {"this_property": ["r²SCAN single point with independent-particle optics (8 atoms, 432 k-points, 116 bands, k·p interpolation between the k-points): 37 s on 4 vCPUs (AMD EPYC)."]}}